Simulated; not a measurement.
{"formula": "Ca2MgCr2O8·2H2O", "space_group": "P-1", "property": "electric field gradients and quadrupole couplings", "method": {"name": "r²SCAN+U (U = 1 eV on Cr)", "program": "dft", "known_error": "In our tests on 74 crystals, none a known magnet or with a U, 83 quadrupole couplings lay typically 10% from the measured ones, but small ones can be far off, and in four salts with nearly degenerate d orbitals Fe's Mössbauer splittings were mostly 1.6 to 3 times too large."}, "notes": ["The gradients are for atoms at rest. Vzz is the tensor's principal value of largest size. A coupling is the size of eQVzz/h, for the isotope's tabulated quadrupole moment Q (Stone, IAEA, INDC(NDS)-0833, 2021). A site's number counts its element's sites in the structure's order.", "The gradients are those of the magnetic state, whose order, uneven filling of the orbitals or slight distortion can give a site a gradient or an asymmetry that the structure's symmetry forbids. Where it makes a site's atoms differ, the largest is given. An NQR line leaves out the hyperfine field of that order, which would split it.", "Our tests had no ²H. Where water or a CH₃, NH₃ or NH₄ group turns, a measured coupling is an average, and can be far smaller.", "The remaining notes are on the crystal's structure and ground state.", "r²SCAN+U can choose the wrong magnetic order, or give one to a crystal that really has none."], "caution": "Some of these results are doubtful; see the notes after them.", "structure": {"cell": {"a": 5.551, "b": 5.867, "c": 6.96, "alpha": 107.97, "beta": 96.84, "gamma": 109.28}, "sites": [["Ca", "2i", 0.3444, 0.6989, 0.2272], ["Mg", "1a", 0, 0, 0], ["Cr", "2i", 0.3323, 0.6635, 0.7537], ["O", "2i", 0.0747, 0.6619, 0.8717], ["O", "2i", 0.0773, 0.9548, 0.2752], ["O", "2i", 0.2879, 0.3518, 0.6162], ["O", "2i", 0.355, 0.8446, 0.6091], ["O", "2i", 0.3983, 0.2446, 0.0489], ["H", "2i", 0.0752, 0.1578, 0.6884], ["H", "2i", 0.1625, 0.1191, 0.4006]], "relaxed_in": "r²SCAN+U (U = 1 eV on Cr)", "starting_structure": "a calculated one from the Open Quantum Materials Database"}, "values": {"sites": {"Ca": {"Vzz_1e21_V_per_m2": -2.34, "asymmetry": 0.85, "isotope": "43Ca", "quadrupole_coupling_size_MHz": 2.31, "highest_NQR_line_MHz": 0.457}, "Mg": {"Vzz_1e21_V_per_m2": -1.06, "asymmetry": 0.38, "Vzz_axis": "towards a neighbouring O", "isotope": "25Mg", "quadrupole_coupling_size_MHz": 5.08, "highest_NQR_line_MHz": 1.48}, "Cr": {"Vzz_1e21_V_per_m2": 7.85, "asymmetry": 0.53, "isotope": "53Cr", "quadrupole_coupling_size_MHz": 28.5, "highest_NQR_line_MHz": 14.9}, "O1": {"Vzz_1e21_V_per_m2": 4.85, "asymmetry": 0.81, "isotope": "17O", "quadrupole_coupling_size_MHz": 3.0, "highest_NQR_line_MHz": 0.819}, "O2": {"Vzz_1e21_V_per_m2": -11.1, "asymmetry": 0.82, "isotope": "17O", "quadrupole_coupling_size_MHz": 6.86, "highest_NQR_line_MHz": 1.87}, "O3": {"Vzz_1e21_V_per_m2": 4.61, "asymmetry": 0.71, "isotope": "17O", "quadrupole_coupling_size_MHz": 2.85, "highest_NQR_line_MHz": 0.792}, "O4": {"Vzz_1e21_V_per_m2": -3.6, "asymmetry": 0.75, "isotope": "17O", "quadrupole_coupling_size_MHz": 2.23, "highest_NQR_line_MHz": 0.613}, "O5": {"Vzz_1e21_V_per_m2": -3.96, "asymmetry": 0.91, "isotope": "17O", "quadrupole_coupling_size_MHz": 2.45, "highest_NQR_line_MHz": 0.658}, "H1": {"Vzz_1e21_V_per_m2": 2.64, "asymmetry": 0.15, "isotope": "2H", "quadrupole_coupling_size_MHz": 0.182, "highest_NQR_line_MHz": 0.143}, "H2": {"Vzz_1e21_V_per_m2": 2.74, "asymmetry": 0.14, "isotope": "2H", "quadrupole_coupling_size_MHz": 0.189, "highest_NQR_line_MHz": 0.149}}}, "ground_state": {"method": "r²SCAN+U", "program": "dft", "energy_above_hull_meV_per_atom": 47, "magnetic_order": "ferromagnetic", "kind_of_order_is_decided_in_this_method": false}, "notes_on_the_results": {"notes": ["Where the asymmetry is near 1, Vzz's sign and axis say little.", "The remaining notes are on the crystal's structure and ground state.", "The magnetic order is undecided, since the lowest states are too close to rank with confidence.", "The gap depends on the order: in r²SCAN+U and on the same k-points, another state, with opposed spins and no net moment, has a gap that is 0.13 eV wider.", "The electrons with a U may settle in several states, and this is the lowest that a search found in this cell.", "In our tests on oxides of tetravalent or pentavalent Cr, so narrow a gap in r²SCAN with a U was typically a quarter of HSE06's. So it may be several times too narrow, though the only one that we could set against measurement was too wide."]}, "run_times": {"this_property": ["r²SCAN+U single point with electric field gradients (19 atoms, 240 k-points, spin-polarised): 55 s on 16 vCPUs (Intel Xeon)."]}}